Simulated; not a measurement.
{"formula": "Na2Tl3RhF9", "space_group": "P-3m1", "property": "refractive index and optical absorption", "method": {"name": "r²SCAN by independent particles, moved to HSE06's gap, without excitons, local fields, phonons or spin–orbit coupling", "program": "dft", "known_error": "We have no test on magnets, and in our tests on 54 other crystals with direct gaps over 1.2 eV, it missed the refractive index measured below the gap by 3% on average."}, "notes": ["Spin–orbit coupling, which is left out, may change the gap and this spectrum.", "The onsets share the error of HSE06's gap. In our one test on a magnet of a 4d or 5d metal HSE06's gap was about 2 eV wider than the measured one, and in 44 magnetic insulators of 3d metals it missed by 0.7 eV on average.", "The remaining notes are on the crystal's structure and ground state.", "The magnetic orders were compared without spin–orbit coupling, which is strong on Rh, and can change which is lowest.", "r²SCAN can choose the wrong magnetic order, or give one to a crystal that really has none."], "caution": "Some of these results are doubtful; see the notes after them.", "structure": {"cell": {"a": 6.089, "c": 7.43}, "sites": [["Na", "2d", "1/3", "2/3", 0.19], ["Tl", "1a", 0, 0, 0], ["Tl", "2d", "1/3", "2/3", 0.7484], ["Rh", "1b", 0, 0, 0.5], ["F", "3e", 0.5, 0, 0], ["F", "6i", 0.1483, 0.8517, 0.3489]], "relaxed_in": "r²SCAN", "starting_structure": "a calculated one from the Alexandria database"}, "values": {"refractive_index_at_long_wavelengths": 2.38, "electronic_permittivity": 5.65, "refractive_index_at_589_nm": 1.55, "refractive_index_at_589_nm_by_polarisation": {"across c": 1.52, "along c": 1.62}, "birefringence_at_long_wavelengths": 0.751, "birefringence_at_589_nm": 0.377, "abbe_number": null, "onset_of_direct_absorption_at_1_per_μm_eV": 0.81, "onset_above_band_gap_eV": 0.04, "onset_of_direct_absorption_at_10_per_μm_eV": 0.84, "direct_absorption_at_589_nm_per_μm": 0.94, "efficiency_of_an_ideal_solar_cell_0.5_μm_thick_by_direct_absorption_percent": 20.8}, "ground_state": {"method": "r²SCAN", "program": "dft", "energy_above_hull_meV_per_atom": 62, "magnetic_order": "antiferromagnetic"}, "notes_on_the_results": {"notes": ["Every transition is moved up by 0.63 eV, which makes the least direct gap 0.81 eV, as in HSE06. The band gap in HSE06 is 0.78 eV, and without phonons nothing is absorbed between the two.", "The transition across r²SCAN's least direct gap is weak: its Kane energy 2|p|²/m is 0.02 eV, as a mean over polarisations (0.02 across c and 0.01 along c). No transition at that point up to 3.0 eV higher has a mean Kane energy of 1 eV. But absorption is strong just above that gap, so the transition across the least direct gap doesn't describe the edge.", "Up to 8 eV, the mean ε₂, smoothed by 0.1 eV, has peaks of 8.6 at 0.9 eV and 1.0 at 4.2 eV.", "Light of 589 nm lies above the direct gap, so the index there is the real part of a complex one, which we haven't tested and which can change fast with the wavelength. The mean index rises by 0.3006 from 656 to 486 nm, for an Abbe number of 1.8, which doesn't count, since the crystal absorbs at or near those wavelengths.", "Sunlight (AM1.5G) offers 55.8 mA/cm² above the band gap of 0.78 eV, of which a film 500 nm thick on a mirror, with no reflection at its front, absorbs 45.9. With only the radiative loss of a perfect absorber with that gap, a film's efficiency would be 20.8%. That is as uncertain as the absorption near the edge.", "The shift exceeds the gap that it corrects, so the strength of the absorption near the edge is uncertain. Where that absorption is strong, the index is uncertain too, even at long wavelengths. In a magnet one shift for all transitions is crude, and those within an ion's own shell, which colour many such crystals, are missing. Its magnetic order, with its orbitals, has less symmetry than the given structure, and so adds to any difference between polarisations. Domains, or warmth, would average that part out. With Tl, spin–orbit coupling could lower the edge by anything from almost nothing to about 1.2 eV, and no value from this spectrum is corrected for that. If p, d or f levels of Tl form a band edge, spin–orbit coupling mixes them, which can brighten a weak or forbidden transition, though not one that parity forbids.", "The order of its spins splits polarisations that the given structure makes alike, so the spread of the onsets is unsure, and the birefringence may owe something to that order.", "The remaining notes are on the crystal's structure and ground state.", "In its magnetic order, a distortion strains the crystal by up to 0.3% and shifts atoms by up to 0.08 Å, which is averaged out in the structure that is given.", "The ground state's band edges weren't searched for again with spin–orbit coupling, so its gap with that may be too wide.", "Without a U, the gap in r²SCAN of a compound with moments on an open d shell can be several times too narrow."]}, "run_times": {"this_property": ["HSE06 single point with band energies, 5 runs (30 atoms, 24 k-points, spin-polarised): from 91 s (bands at 9 k-points) to 2.6 min (bands at 17 k-points) on 32 vCPUs (Intel Xeon), summing to 10 min.", "PBEsol+U single point, 6 runs (30 atoms, 9 k-points, spin-polarised): 10 to 29 s each on 4 vCPUs (Intel Xeon), summing to 2.4 min.", "PBEsol+U search for the lowest filling of the orbitals (30 atoms, 9 k-points, spin-polarised, light settings): 3.5 min on 4 vCPUs (Intel Xeon).", "r²SCAN single point with independent-particle optics (30 atoms, 256 k-points, 245 bands, k·p interpolation between the k-points, spin-polarised): 5.5 min on 16 vCPUs (Intel Xeon).", "r²SCAN single point with independent-particle optics (30 atoms, 256 k-points, 1 k-point for the optics, 45 empty bands, spin-polarised): 2.4 min on 16 vCPUs (Intel Xeon).", "Together these used 7.8 vCPU-hours."]}}